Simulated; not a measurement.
{"material": "amorphous SiO₂/largely crystalline HfO₂ with an oxide layer of 50% Dy and 50% Nb", "family": "dipole layers between amorphous silica and largely crystalline hafnia", "design": {"dopant": "Dy", "codopant": "Nb", "share": 50}, "added_cations_1e14_per_cm2": {"Dy": 3.63, "Nb": 3.63}, "method": "Learned potentials made this structure. NEP89 quenched the two films, and PET-MAD relaxed them, and then, with every mass set to 25 u, melted the middle of the stack at 5000 K, held it at 3200 K for 4.5 ps, cooled it to 1400 K in 9 ps and then to 100 K, and relaxed it. r²SCAN in our DFT code at 500 eV (PAW, Γ point, dipole correction) then relaxed it for up to 12 steps, towards 0.12 eV/Å. Atoms tagged 0 stayed where the potentials put them, and those tagged 2 moved as one body. The undoped stacks' and crystalline oxides' values were calculated beforehand in our DFT code, with the same PAW files. A threshold shift is the vacuum step of a blank, which is the same stack with a layer of HfO₂, less this stack's. The learned potential is poor for open 4f shells, so it melted Y in place of Dy, and only the DFT relaxation tells the two apart. There Dy is trivalent, with its 4f electrons held in the core, so their levels are left out of the gap.", "check_against_measurements": "This method missed its check: for six elements, differences between mean shifts were 0.32 V off, where 0.25 was allowed and predicting no change gives 0.44. That supports a large change's direction, and not its size. The other quantities are unchecked. Measured with Dy alone, in other stacks: about −0.25 V from a 1 nm cap, of which an unknown share reached the interface (Van Elshocht et al., Journal of Vacuum Science and Technology B 27, 209, 2009). No measured shift was compared for Nb.", "limits": "There is no silicon channel, gate metal or fixed charge, and the layer was put at the interface by hand. The potentials have no explicit long-range electrostatics. PET-MAD's energies favour large dipoles more than r²SCAN's do, so it probably exaggerates differences between layers. The slab's free faces can set its gap. The melt's height is fixed by an assumed volume for each oxide, which the added thickness mostly repeats.", "note": "This is one small glass. Its step scatters from glass to glass by 0.6 to 1.2 V, depending on the layer, so only the mean of many is a prediction. A state's shares are as our DFT code divides it among the atoms, and another division would give other shares.", "caution": "Some of these results are doubtful; see the notes after them.", "zero_of_the_shifts": "The blank only adds HfO₂ to HfO₂, which should shift nothing, yet its vacuum step lies 0.26 ± 0.05 V from that of the stack with no layer, for an unknown cause. So the zero of these shifts is unsure by about that much, and those from the blank were mostly more negative than the measured ones.", "threshold_shift_of_all_cells_V": {"mean": -0.308, "standard_error": 0.074, "cells": 126, "mean_from_the_stack_with_no_layer": -0.041}, "r2SCAN": {"vacuum_step_hafnia_less_silica_eV": -1.34, "slab_gap_eV": 3.332, "highest_filled_state_shares": {"O": 0.92, "Si": 0.0, "Hf": 0.06, "Nb": 0.01, "Dy": 0.01}, "lowest_empty_state_shares": {"O": 0.31, "Si": 0.02, "Hf": 0.01, "Nb": 0.66, "Dy": 0.0}, "threshold_shift_V": 0.286, "largest_force_left_eV_per_angstrom": 0.102, "dopants": {"Dy": {"effective_coordination_number": 5.69, "oxygen_bond_angstrom": 2.283, "share_of_its_oxygens_on_Si": 0.25, "share_of_its_oxygens_on_Hf": 0.75}, "Nb": {"effective_coordination_number": 4.28, "oxygen_bond_angstrom": 1.897, "share_of_its_oxygens_on_Si": 0.39, "share_of_its_oxygens_on_Hf": 0.44}}, "Si_O_Si_bridges": 41, "oxygens_on_one_Si": 14, "O_O_bonds": 0}, "structure_from_the_learned_potentials": {"cell_angstrom": [10.5, 10.5, 30.0], "elements": "O Si O O O Si Si Si Si O O Si O O Si O O Si O O O Si O O O O O Si Si Si O O O O O Si O Si O Si O O O Si Si O O O Si Si O O Si O Si O O O O O O Si O O Si O O O O O O Si Hf O O Hf O Hf O Hf O O Hf O Hf O O O O O Hf Hf Hf O O Hf O O O Hf O Hf O Hf O O O O Hf Hf Hf Hf O Hf O O O Hf O O O O O Hf O Hf O O O O Hf O O O O Hf O O O O O Hf O O Nb O O O O O O O O O O O Dy Dy Dy O O Dy O Nb Nb Nb O O", "tags": "000101101000011110101101111000110100010111000001100111101000011001010111222211211122221111112221221122221111221112222112212122111112211121222211111111111111111111111111", "positions_angstrom": [[9.705, 2.914, 5.489], [5.353, 4.503, 6.9], [2.316, 9.972, 6.014], [6.257, 3.547, 10.711], [0.91, 6.389, 7.83], [10.402, 6.757, 11.087], [5.335, 10.321, 11.851], [0.956, 6.766, 6.23], [1.244, 9.329, 15.397], [6.154, 0.969, 8.095], [7.594, 1.298, 5.927], [10.492, 2.656, 8.639], [0.578, 3.699, 7.544], [7.824, 8.642, 10.521], [4.951, 2.646, 11.075], [1.248, 7.106, 10.235], [1.723, 10.332, 10.737], [9.18, 1.547, 6.266], [5.477, 10.089, 10.248], [6.654, 5.392, 6.521], [1.399, 3.353, 11.746], [9.368, 1.322, 13.21], [1.204, 1.643, 9.017], [10.048, 8.191, 11.81], [6.413, 9.843, 12.937], [5.349, 1.454, 12.099], [10.348, 5.338, 11.93], [7.882, 5.614, 7.526], [3.874, 9.891, 6.55], [2.011, 6.292, 9.015], [2.9, 1.193, 13.533], [6.476, 6.251, 10.226], [5.508, 2.968, 6.383], [2.544, 5.684, 12.543], [10.183, 0.298, 5.916], [0.75, 9.684, 6.479], [4.953, 0.424, 5.848], [7.772, 7.183, 9.8], [9.308, 1.839, 7.864], [2.547, 4.5, 11.463], [9.798, 10.289, 9.992], [3.923, 3.686, 11.684], [0.666, 5.363, 5.407], [6.073, 1.426, 6.53], [3.725, 6.947, 6.713], [9.153, 5.271, 6.681], [5.13, 4.514, 8.521], [2.397, 4.94, 9.865], [10.336, 3.725, 11.529], [10.303, 4.247, 6.223], [4.221, 5.457, 6.255], [9.969, 3.417, 9.97], [0.786, 0.108, 9.437], [8.915, 0.042, 12.3], [6.337, 4.72, 9.616], [3.804, 10.355, 8.115], [9.374, 2.778, 12.44], [2.442, 7.147, 5.777], [4.506, 8.368, 6.476], [0.769, 9.697, 8.113], [0.193, 8.203, 6.013], [5.156, 5.873, 16.889], [0.47, 1.062, 13.55], [7.91, 7.113, 8.177], [4.909, 0.551, 9.064], [0.047, 2.575, 15.578], [7.689, 4.542, 8.747], [4.327, 1.888, 9.772], [3.37, 6.848, 8.309], [9.306, 4.99, 16.82], [9.152, 6.447, 10.142], [9.129, 9.412, 11.178], [0.92, 6.568, 24.154], [0.911, 2.566, 22.586], [0.92, 5.091, 22.77], [4.418, 1.314, 24.167], [9.749, 7.586, 17.462], [9.58, 8.904, 19.166], [2.669, 5.418, 24.586], [0.534, 0.789, 20.811], [6.246, 4.25, 20.97], [6.684, 6.461, 16.877], [6.167, 3.977, 23.06], [6.17, 0.166, 24.593], [0.916, 1.311, 24.166], [7.916, 10.345, 22.772], [2.384, 1.368, 19.978], [2.991, 3.904, 20.989], [2.808, 9.358, 20.986], [2.549, 3.517, 14.63], [6.241, 10.388, 18.972], [0.422, 3.767, 17.334], [7.918, 6.567, 24.157], [4.414, 7.815, 22.579], [0.918, 10.346, 22.765], [7.59, 6.027, 20.807], [2.666, 2.608, 24.541], [7.913, 2.567, 22.581], [6.031, 1.464, 20.272], [4.032, 8.713, 16.552], [6.17, 7.857, 24.534], [7.917, 1.316, 24.165], [4.419, 10.342, 22.778], [2.668, 3.976, 23.065], [8.2, 10.296, 18.655], [2.736, 8.897, 18.212], [0.523, 7.534, 19.728], [4.354, 6.828, 15.813], [6.167, 9.229, 23.062], [9.667, 9.232, 23.051], [2.298, 0.44, 18.122], [4.433, 5.167, 20.13], [2.952, 6.538, 20.454], [4.418, 6.562, 24.162], [2.661, 7.86, 24.532], [9.66, 2.612, 24.542], [7.913, 7.817, 22.572], [0.924, 5.917, 20.7], [4.308, 6.086, 18.262], [9.669, 5.422, 24.584], [4.417, 5.091, 22.771], [2.082, 2.248, 17.071], [9.668, 7.862, 24.522], [4.178, 8.251, 20.149], [4.414, 2.563, 22.581], [2.666, 9.228, 23.057], [8.182, 7.426, 19.465], [8.269, 1.278, 14.418], [9.562, 5.234, 21.065], [5.814, 9.379, 20.675], [4.158, 2.161, 20.491], [9.669, 0.168, 24.582], [6.168, 5.416, 24.585], [9.683, 2.057, 20.703], [0.988, 4.959, 18.946], [5.137, 2.516, 17.145], [2.663, 0.165, 24.585], [5.683, 6.712, 20.53], [7.917, 5.094, 22.769], [0.92, 7.816, 22.568], [6.165, 2.608, 24.536], [9.666, 3.979, 23.065], [4.366, 0.804, 18.155], [9.795, 9.637, 21.006], [6.332, 0.246, 14.705], [1.459, 5.286, 16.344], [9.542, 2.575, 18.088], [5.397, 1.747, 15.306], [5.247, 8.768, 18.173], [4.829, 9.624, 15.066], [6.878, 1.975, 17.776], [2.377, 10.443, 15.972], [1.416, 9.109, 13.773], [10.378, 9.881, 15.967], [0.466, 0.008, 18.846], [4.533, 3.42, 18.974], [7.917, 2.747, 19.737], [1.443, 6.908, 17.78], [2.676, 5.73, 14.656], [5.083, 4.371, 16.362], [3.89, 9.63, 12.22], [8.941, 0.986, 16.658], [7.792, 4.96, 19.048], [8.359, 6.241, 17.713], [2.189, 10.335, 12.581], [1.75, 1.993, 15.027], [2.006, 7.936, 15.849], [7.183, 10.137, 16.168]]}, "structure_after_r2SCAN": {"cell_angstrom": [10.5, 10.5, 30.0], "elements": "O Si O O O Si Si Si Si O O Si O O Si O O Si O O O Si O O O O O Si Si Si O O O O O Si O Si O Si O O O Si Si O O O Si Si O O Si O Si O O O O O O Si O O Si O O O O O O Si Hf O O Hf O Hf O Hf O O Hf O Hf O O O O O Hf Hf Hf O O Hf O O O Hf O Hf O Hf O O O O Hf Hf Hf Hf O Hf O O O Hf O O O O O Hf O Hf O O O O Hf O O O O Hf O O O O O Hf O O Nb O O O O O O O O O O O Dy Dy Dy O O Dy O Nb Nb Nb O O", "tags": "000101101000011110101101111000110100010111000001100111101000011001010111222211211122221111112221221122221111221112222112212122111112211121222211111111111111111111111111", "positions_angstrom": [[9.705, 2.914, 5.489], [5.353, 4.503, 6.9], [2.316, 9.972, 6.014], [6.272, 3.521, 10.699], [0.91, 6.389, 7.83], [10.409, 6.729, 11.09], [5.374, 10.292, 11.829], [0.956, 6.766, 6.23], [1.456, 9.143, 15.42], [6.154, 0.969, 8.095], [7.594, 1.298, 5.927], [10.492, 2.656, 8.639], [0.578, 3.699, 7.544], [7.85, 8.625, 10.523], [4.966, 2.624, 11.072], [1.252, 7.093, 10.239], [1.766, 10.288, 10.711], [9.18, 1.547, 6.266], [5.505, 10.082, 10.222], [6.654, 5.392, 6.521], [1.433, 3.331, 11.717], [9.485, 1.252, 13.216], [1.204, 1.643, 9.017], [10.073, 8.166, 11.816], [6.494, 9.803, 12.865], [5.361, 1.422, 12.084], [10.352, 5.305, 11.925], [7.882, 5.614, 7.526], [3.874, 9.891, 6.55], [2.011, 6.292, 9.015], [3.012, 1.043, 13.503], [6.485, 6.236, 10.234], [5.508, 2.968, 6.383], [2.545, 5.653, 12.531], [10.183, 0.298, 5.916], [0.75, 9.684, 6.479], [4.953, 0.424, 5.848], [7.78, 7.168, 9.802], [9.308, 1.839, 7.864], [2.57, 4.483, 11.439], [9.82, 10.279, 9.997], [3.951, 3.683, 11.676], [0.666, 5.363, 5.407], [6.073, 1.426, 6.53], [3.725, 6.947, 6.713], [9.153, 5.271, 6.681], [5.13, 4.514, 8.521], [2.402, 4.932, 9.849], [10.367, 3.693, 11.533], [10.303, 4.247, 6.223], [4.221, 5.457, 6.255], [9.969, 3.402, 9.979], [0.805, 0.103, 9.439], [8.966, 0.004, 12.306], [6.338, 4.707, 9.617], [3.804, 10.355, 8.115], [9.464, 2.72, 12.473], [2.442, 7.147, 5.777], [4.506, 8.368, 6.476], [0.769, 9.697, 8.113], [0.193, 8.203, 6.013], [5.421, 5.692, 16.813], [0.588, 0.94, 13.508], [7.91, 7.113, 8.177], [4.909, 0.551, 9.064], [0.236, 2.401, 15.574], [7.689, 4.542, 8.747], [4.319, 1.879, 9.774], [3.37, 6.848, 8.309], [9.504, 4.775, 16.799], [9.158, 6.427, 10.146], [9.157, 9.386, 11.174], [1.139, 6.368, 24.117], [1.131, 2.366, 22.549], [1.139, 4.891, 22.733], [4.637, 1.114, 24.13], [10.036, 7.357, 17.448], [9.821, 8.707, 19.125], [2.889, 5.217, 24.55], [0.765, 0.581, 20.786], [6.466, 4.069, 20.932], [6.928, 6.329, 16.803], [6.387, 3.777, 23.023], [6.389, -0.034, 24.556], [1.136, 1.111, 24.129], [8.135, 10.144, 22.735], [2.596, 1.2, 19.966], [3.237, 3.721, 20.948], [3.032, 9.173, 20.95], [2.705, 3.374, 14.623], [6.486, 10.219, 18.949], [0.634, 3.578, 17.327], [8.138, 6.367, 24.12], [4.634, 7.615, 22.542], [1.137, 10.146, 22.728], [7.802, 5.848, 20.76], [2.886, 2.408, 24.504], [8.132, 2.367, 22.544], [6.282, 1.296, 20.258], [4.261, 8.491, 16.507], [6.39, 7.657, 24.497], [8.136, 1.116, 24.128], [4.638, 10.142, 22.741], [2.887, 3.776, 23.028], [8.436, 10.088, 18.599], [2.997, 8.707, 18.21], [0.721, 7.312, 19.731], [4.576, 6.61, 15.733], [6.387, 9.029, 23.025], [9.886, 9.032, 23.014], [2.533, 0.258, 18.116], [4.654, 4.994, 20.07], [3.153, 6.362, 20.313], [4.638, 6.362, 24.125], [2.881, 7.66, 24.495], [9.88, 2.412, 24.506], [8.133, 7.617, 22.535], [1.13, 5.704, 20.687], [4.549, 5.914, 18.176], [9.888, 5.222, 24.547], [4.636, 4.891, 22.734], [2.289, 2.057, 17.059], [9.888, 7.662, 24.485], [4.389, 8.093, 20.071], [4.634, 2.363, 22.544], [2.886, 9.028, 23.02], [8.417, 7.236, 19.43], [8.418, 1.192, 14.448], [9.774, 4.98, 21.022], [6.028, 9.197, 20.632], [4.395, 1.973, 20.443], [9.888, -0.032, 24.545], [6.388, 5.216, 24.548], [9.9, 1.826, 20.685], [1.204, 4.745, 18.937], [5.384, 2.339, 17.149], [2.883, -0.035, 24.548], [5.9, 6.532, 20.466], [8.137, 4.894, 22.732], [1.14, 7.616, 22.531], [6.384, 2.408, 24.499], [9.885, 3.779, 23.029], [4.584, 0.674, 18.233], [10.015, 9.422, 20.971], [6.516, 0.086, 14.69], [1.648, 5.112, 16.344], [9.755, 2.395, 18.096], [5.534, 1.537, 15.315], [5.487, 8.633, 18.1], [5.042, 9.418, 15.036], [7.113, 1.762, 17.764], [2.613, 10.243, 15.968], [1.565, 8.953, 13.788], [10.604, 9.724, 15.998], [0.717, -0.203, 18.832], [4.781, 3.258, 18.94], [8.142, 2.584, 19.736], [1.74, 6.697, 17.835], [2.815, 5.607, 14.64], [5.41, 4.17, 16.35], [3.952, 9.549, 12.178], [9.138, 0.824, 16.652], [7.999, 4.789, 19.0], [8.593, 6.06, 17.665], [2.234, 10.205, 12.559], [1.936, 1.833, 15.014], [2.218, 7.744, 15.853], [7.404, 9.948, 16.116]]}, "notes_on_the_results": {"known_limit": "Where our DFT code holds a lanthanide's 4f shell in the core, it uses pslibrary's PAW files with an added f projector. That projector was set by agreement with VASP, so a repeat in VASP isn't wholly independent. "}, "run_times": ["melt and quench of 2 cells with the learned potential PET-MAD, 64 runs (168 atoms): 1,987 to 5,715 s each on 4 vCPUs (AMD EPYC, Intel Xeon).", "r²SCAN relaxation in our DFT code, 127 runs (168 atoms): 121 to 622 s each on 16 vCPUs (AMD EPYC, Intel Xeon).", "HSE06 single point in our DFT code, 4 runs (168 atoms): 424 to 1,151 s each on 16 vCPUs (AMD EPYC, Intel Xeon)."]}